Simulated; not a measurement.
{"formula": "Li2CeAlH8", "space_group": "P-1", "property": "magnetic ordering temperature, exchange couplings and magnons", "method": {"name": "r²SCAN fit to collinear orders' energies, with a classical Monte Carlo", "program": "The DFT code and UppASD 6.0.2", "known_error": "Our tests had too few crystals with such spins to give its error."}, "notes": ["These values belong to the calculated collinear order, which may well not be the real one, and another order would have others.", "The couplings are from the energies of collinear orders, with the relaxed crystal held. 14 runs were made, in cells of up to 24 atoms. The k-meshes have 90 to 100 points.", "The Curie–Weiss temperature is much rougher than an ordering temperature, and can have the wrong sign where couplings compete.", "With the same couplings, quantum spins S would have mean-field and Curie–Weiss temperatures (S + 1)/S times as large as these classical ones.", "The remaining notes are on the crystal's structure and ground state.", "r²SCAN leaves the 4f electron of trivalent Ce at the Fermi level, which can make an insulator a metal. A partly filled 4f shell has several states in r²SCAN, and a calculation can end in one that is up to 0.1 eV per atom above the lowest.", "r²SCAN can choose the wrong magnetic order, or give one to a crystal that really has none."], "caution": "Some of these results are doubtful; see the notes after them.", "structure": {"cell": {"a": 4.48, "b": 4.495, "c": 5.836, "alpha": 88.93, "beta": 72.38, "gamma": 86.07}, "sites": [["Li", "2i", 0.4217, 0.5181, 0.2514], ["Ce", "1a", 0, 0, 0], ["Al", "1f", 0.5, 0, 0.5], ["H", "2i", 0.174, 0.2269, 0.6198], ["H", "2i", 0.2159, 0.4856, 0.0331], ["H", "2i", 0.2822, 0.721, 0.6406], ["H", "2i", 0.4236, 0.9569, 0.2174]], "relaxed_in": "r²SCAN", "starting_structure": "a calculated one from the Alexandria database"}, "values": {"curie_temperature_K": null}, "ground_state": {"method": "r²SCAN", "program": "dft", "energy_above_hull_meV_per_atom": 53, "magnetic_order": "ferromagnetic", "kind_of_order_is_decided_in_this_method": false}, "notes_on_the_results": {"notes": ["Because of the f moments of Ce, none of the figures below is given as a value.", "They are fitted to E = −Σ J e·e over pairs of unit vectors, so a positive J favours parallel spins. There are 7 couplings, out to 7.5 Å, which take in those of longer bonds. The fit has no separate term for 2 bonds within that reach, the shortest at 6.56 Å, so their couplings are either missing or taken in by others. They have as many terms as there are energies, so nothing tests the fit. The spins are Ce 1.0 μB, by the orders' net moments. Spin–orbit coupling is left out, and the functional describes the f moments of Ce badly, so what follows may be far from the truth. One of the orders lies 0.19 meV per spin below the calculated order.", "The chief couplings in meV, each with the first atom's number of such neighbours: Ce–Ce +0.29 (2 at 4.49 Å), −0.13 (2 at 4.49 Å), +0.05 (2 at 5.84 Å), +0.05 (2 at 6.13 Å), −0.06 (2 at 6.19 Å), +0.01 (2 at 7.30 Å), 0.00 (2 at 7.53 Å).", "All of one atom's couplings add up to: Ce +0.41 meV.", "Cooled in UppASD, the model ends in another collinear order, 0.19 meV per spin below this order. That gain is 48.0% of the cooled state's energy. In that state the Ce–Ce pairs at 4.49 Å that are parallel in this order have a mean cosine of 0.00, and the Ce–Ce pairs at 6.19 Å that are parallel in this order have a mean cosine of −1.00.", "In a classical Monte Carlo (UppASD) the cooled state orders at 1.6 K, against 3.1 K in mean field. That state isn't the collinear order that was calculated. The Curie–Weiss temperature is +1.6 K for these classical spins.", "The fit has strong couplings of opposite signs at about 6.1 Å. They may stand in for a longer bond that it lacks, in which case its ordering temperature and magnons may be far off.", "The remaining notes are on the crystal's structure and ground state.", "The magnetic order is undecided, since the lowest states are too close to rank with confidence.", "Beside the open 4f shell of trivalent Ce, the gap in r²SCAN usually opens at the 4f levels, and one of this size was typically a third of HSE06's in our tests."]}, "run_times": {"this_property": ["r²SCAN single point, 14 runs (24 atoms, spin-polarised): from 6 s to 17 s (both of those: 96 k-points) on 16 vCPUs, summing to 2.1 min.", "UppASD, classical Heisenberg Monte Carlo temperature scan with the model's ground state (1 spin and 7 couplings per cell, supercells of some thousands of spins): 22 s on 16 vCPUs (AMD EPYC).", "Together these used 40 vCPU-minutes."]}}